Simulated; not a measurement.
{"formula": "La6Si7Br3", "space_group": "Pmmn", "property": "plasma frequency and Fermi velocity", "method": {"name": "r²SCAN", "program": "The DFT code and BoltzTraP2 26.3.1", "known_error": "In our tests on 28 metals, its plasma frequencies missed the measured ones by 13% in the median and were mostly too high, most of all in the magnets Fe and FeSn, at 1.7 and 2.6 times the measured."}, "notes": ["BoltzTraP2 interpolated the bands from 840 irreducible k-points. The sums over the Fermi surface are at 300 K, without spin–orbit coupling. The plasma frequency is Drude's, unscreened. All electrons are taken to have one mean free path λ, which isn't calculated. Correlations that make electrons heavier are left out."], "values": {"plasma_frequency_eV": 1.7, "rms_fermi_velocity_1e5_m_per_s": 3.41, "resistivity_times_mean_free_path_1e-16_ohm_m2": 63.2, "lowest_plasma_frequency_eV": 0.23, "highest_plasma_frequency_eV": 2.63, "resistivity_times_mean_free_path_along_best_axis_1e-16_ohm_m2": 27.8, "resistivity_times_mean_free_path_along_worst_axis_1e-16_ohm_m2": null}, "structure": {"origin_choice": 2, "cell": {"a": 4.154, "b": 16.99, "c": 11.913}, "sites": [["La", "2a", 0.25, 0.25, 0.1568], ["La", "2b", 0.25, 0.75, 0.1416], ["La", "4e", 0.25, 0.5056, 0.1434], ["La", "4e", 0.25, 0.631, 0.4341], ["Si", "2a", 0.25, 0.25, 0.6544], ["Si", "4e", 0.25, 0.1263, 0.7556], ["Si", "4e", 0.25, 0.1255, 0.9582], ["Si", "4e", 0.25, 0.6269, 0.9356], ["Br", "2b", 0.25, 0.75, 0.6382], ["Br", "4e", 0.25, 0.0578, 0.3928]], "relaxed_in": "r²SCAN", "starting_structure": "a calculated one from the Materials Project"}, "ground_state": {"method": "r²SCAN", "program": "dft", "energy_above_hull_meV_per_atom": 0, "magnetic_order": "none"}, "notes_on_the_results": {"notes": ["The plasma frequency is 2.63 eV along a, 1.30 along b and 0.23 along c, with a root mean square of 1.70. On their own k-mesh, these sums have 0.25 states per eV and atom at the Fermi level.", "The resistivity times λ is 27.8 × 10⁻¹⁶ Ω m² along a, 90.9 along b and 1900 along c, with a harmonic mean of 63.2. A product of over 999 isn't given as a value, since it is only rough, and the k-mesh's noise can make it far too low."]}, "run_times": {"this_property": ["r²SCAN single point with band energies, 9 runs (32 atoms, 60 k-points): from 40 s (bands at 28 k-points) to 4.6 min (bands at 840 k-points) on 16 vCPUs (AMD EPYC), summing to 19 min.", "BoltzTraP2, band interpolation and Boltzmann transport, 5 runs (32 atoms): from 3 s (11 bands, 28 irreducible k-points) to 7 s (11 bands, 840 irreducible k-points) on 4 vCPUs (AMD EPYC), summing to 20 s.", "Together these used 5.1 vCPU-hours."]}}